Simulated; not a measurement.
{"formula": "CsRb2OsO4", "space_group": "I-4m2", "property": "band gap", "method": {"name": "HSE06, without phonons or spin–orbit coupling", "program": "dft", "known_error": "In our one test on a magnet of a 4d or 5d metal HSE06's gap was about 2 eV wider than the measured one, and in 44 magnetic insulators of 3d metals it missed by 0.7 eV on average."}, "notes": ["Whether the gap is direct is judged in the zone of the magnetic cell, which is twice as large as the crystal's primitive cell and folds its bands.", "Spin–orbit coupling, which is left out, may change this gap.", "An atomic sphere holds only a third to three quarters of a 4d or 5d ion's spin.", "The remaining notes are on the crystal's structure and ground state.", "The magnetic orders were compared without spin–orbit coupling, which is strong on Os, and can change which is lowest.", "r²SCAN can choose the wrong magnetic order, or give one to a crystal that really has none."], "caution": "Some of these results are doubtful; see the notes after them.", "structure": {"cell": {"a": 6.616, "c": 7.753}, "sites": [["Cs", "2a", 0, 0, 0], ["Rb", "2b", 0, 0, 0.5], ["Rb", "2c", 0, 0.5, 0.25], ["Os", "2d", 0, 0.5, 0.75], ["O", "8h", 0.3035, 0.8035, 0.25]], "relaxed_in": "r²SCAN", "starting_structure": "a calculated one from the Alexandria database"}, "values": {"band_gap_eV": 1.76, "gap_type": "direct", "least_direct_gap_eV": 1.76, "band_gap_with_spin_orbit_eV": null, "sizes_of_the_largest_moments_within_atomic_spheres_μB": {"Os": 0.34, "O": 0.22}}, "ground_state": {"method": "r²SCAN", "program": "dft", "energy_above_hull_meV_per_atom": 6, "band_gap_eV": 0.41, "band_gap_with_spin_orbit_eV": 0.42, "magnetic_order": "antiferromagnetic", "kind_of_order_is_decided_in_this_method": false}, "notes_on_the_results": {"notes": ["HSE06 can hold up moments and open a false gap in a compound of a 4d or 5d metal that is really a metal, as many ruthenates and molybdates are.", "HSE06 with spin–orbit coupling isn't set up here for magnets. The change that the coupling makes in r²SCAN would leave a gap of 1.77 eV, but what it does to this partly filled shell there needn't hold in HSE06.", "The remaining notes are on the crystal's structure and ground state.", "The magnetic order is undecided, since the lowest states are too close to rank with confidence.", "The gap depends on the order: in r²SCAN and on the same k-points, another state, with a net moment of 1.0 μB per formula unit, has a gap that is 0.12 eV narrower.", "A distortion to a lower symmetry strains the crystal by up to 0.8% and shifts atoms by up to 0.03 Å, which is averaged out in the structure that is given."]}, "run_times": {"this_property": ["HSE06 single point with band energies (16 atoms, 32 k-points, bands at 1 k-point, spin-polarised): 26 s on 16 vCPUs (AMD EPYC)."]}}